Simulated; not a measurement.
{"formula": "Pd2ZrO6", "space_group": "P-31m", "property": "electronic permittivity and Born charges", "method": {"name": "HSE06 perturbation theory, with the ions held, on the structure from r²SCAN", "program": "dft", "known_error": "In our tests of HSE06 on 19 crystals without moments, the electronic permittivity was typically 2% from the measured one, and at worst 35% too low."}, "notes": ["The indices and the reflectance, at normal incidence, hold well below the gap and above the vibrations, and the polarisability is by Clausius and Mossotti's relation. A single permittivity is a mean over directions, and the single index and the reflectance follow from the mean electronic permittivity. The principal indices are listed lowest first, and the birefringence is their spread.", "Tensors have x along a and y in the plane of a and b, and a Born tensor is that of the atom at its site's listed position, with a row for each direction of the field.", "The structure's stability wasn't tested in HSE06.", "The remaining notes are on the crystal's structure and ground state.", "In our tests on compounds of Rh, Ir, Pd, Pt or Au with oxygen or a halogen, the gap in r²SCAN was typically 30 to 50% narrower than HSE06's, which may itself be too wide."], "structure": {"cell": {"a": 5.092, "c": 4.53}, "sites": [["Pd", "2c", "1/3", "2/3", 0], ["Zr", "1b", 0, 0, 0.5], ["O", "6k", 0.3426, 0, 0.2369]], "relaxed_in": "r²SCAN", "starting_structure": "a calculated one from the Alexandria database"}, "values": {"electronic_permittivity": 7.25, "refractive_index": 2.69, "principal_refractive_indices": [2.465, 2.799, 2.799], "birefringence": 0.335, "reflectance_below_the_gap": 0.21, "electronic_polarisability_Å3_per_formula_unit": 16.4, "electronic_permittivity_tensor": [[7.84, 0, 0], [0, 7.84, 0], [0, 0, 6.07]], "born_charges_e": [{"site": "Pd", "mean": 3.66, "tensor": [[4.38, 0, 0], [0, 4.38, 0], [0, 0, 2.23]]}, {"site": "Zr", "mean": 7.31, "tensor": [[6.85, 0, 0], [0, 6.85, 0], [0, 0, 8.23]]}, {"site": "O", "mean": -2.44, "tensor": [[-2.53, 0, 1.73], [0, -2.67, 0], [1.75, 0, -2.11]]}]}, "ground_state": {"method": "r²SCAN", "program": "dft", "energy_above_hull_meV_per_atom": 53, "magnetic_order": "none"}, "run_times": {"this_property": ["HSE06 single point (9 atoms, 4×4×4 k-mesh): 12 s on 16 vCPUs (Intel Xeon).", "HSE06 DFPT permittivity and Born charges with their ground state (9 atoms, 4×4×4 k-mesh, further k-points of its own for the field's response): 63 s on 16 vCPUs (Intel Xeon).", "Together these used 20 vCPU-minutes."]}}